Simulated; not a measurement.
{"formula": "ReIr2", "space_group": "Cmcm", "property": "electric field gradients and quadrupole couplings", "method": {"name": "r²SCAN", "program": "dft", "known_error": "These runs use's own PAW data, which differ from the ground state's."}, "notes": ["The gradients are for atoms at rest. Vzz is the tensor's principal value of largest size. A coupling is the size of eQVzz/h, for the isotope's tabulated quadrupole moment Q (Stone, IAEA, INDC(NDS)-0833, 2021). A site's number counts its element's sites in the structure's order.", "Spin–orbit coupling is left out, which can move the gradients at and beside Re and Ir. In our tests it moved some heavy elements' by next to nothing, and Bi's in Bi₂Se₃ by over half."], "caution": "Some of these results are doubtful; see the notes after them.", "structure": {"cell": {"a": 2.735, "b": 14.323, "c": 4.366}, "sites": [["Re", "4c", 0, 0.1124, 0.25], ["Ir", "4c", 0, 0.4459, 0.25], ["Ir", "4c", 0, 0.7758, 0.25]], "relaxed_in": "r²SCAN", "starting_structure": "a calculated one from the Alexandria database"}, "values": {"sites": {"Re": {"Vzz_1e21_V_per_m2": null}, "Ir1": {"Vzz_1e21_V_per_m2": -6.59, "asymmetry": 0.1, "Vzz_axis": "along c", "isotope": "191Ir", "quadrupole_coupling_size_MHz": 130, "highest_NQR_line_MHz": 65.2}, "Ir2": {"Vzz_1e21_V_per_m2": 4.26, "asymmetry": 0.92, "Vzz_axis": "along a (towards a neighbouring Ir)", "isotope": "191Ir", "quadrupole_coupling_size_MHz": 84.0, "highest_NQR_line_MHz": 47.6}}}, "ground_state": {"method": "r²SCAN", "program": "dft", "energy_above_hull_meV_per_atom": 0, "magnetic_order": "none"}, "notes_on_the_results": {"notes": ["In 10²¹ V/m², Vzz comes out as +0.49 (asymmetry 1.00) at Re. That isn't given as a value, since it changes much with the k-points.", "At Ir2, a coarser mesh of k-points changes the gradient by 9%.", "By Löwdin's projections in the DFT code, Ir1's d orbitals hold 7.86 electrons, and dxy + dx²−y² − (dxz + dyz)/2 − dz² is +0.05, with z along the axis of Vzz; Ir2's d orbitals hold 7.86 electrons, and dxy + dx²−y² − (dxz + dyz)/2 − dz² is −0.02, with z along the axis of Vzz. These counts move charge from anions to cations, so they compare only between sites with like neighbours, and to about 0.03 electron. A positive imbalance makes Vzz more positive, but uneven p orbitals, which aren't counted, often outweigh it.", "The gradient at Ir1 and Ir2 is less sure than the known error says.", "Where the asymmetry is near 1, Vzz's sign and axis say little."]}, "run_times": {"this_property": ["r²SCAN single point with electric field gradients (6 atoms, 4,800 k-points): 66 s on 4 vCPUs (Intel Xeon).", "r²SCAN single point with electric field gradients on a coarser k-mesh as a check (6 atoms, 2,250 k-points): 49 s on 4 vCPUs (Intel Xeon).", "r²SCAN single point (6 atoms, 1,080 k-points): 48 s on 4 vCPUs (Intel Xeon).", "Together these used 11 vCPU-minutes."]}}